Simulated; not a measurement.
{"formula": "Cs2Pb2SeS2", "space_group": "C2/m", "property": "spin–orbit splittings at the band edges", "method": {"name": "r²SCAN with spin–orbit coupling", "program": "dft", "known_error": "In our tests on 11 semiconductors with no atom heavier than tellurium, r²SCAN's split-off energies were typically 5% under the measured ones (in Carrier and Wei, arXiv:cond-mat/0403409), while its gaps are usually too narrow, and its spin splittings have had only one test against measurement (Sakano et al., arXiv:1205.3005)."}, "notes": ["The bands, and so the gap, were made self-consistent with spin–orbit coupling, with no atom moved.", "The crystal has an inversion, which with time reversal keeps every level twofold, so no band's spins are split.", "Coordinates of k are in the reciprocal axes of the conventional cell.", "The remaining notes are on the crystal's structure and ground state.", "Without spin–orbit coupling, the gap in r²SCAN+rVV10 of a compound of Pb, Bi or Po can be far wider than the real one, as it is in PbTe and Bi₂Te₃.", "With spin–orbit coupling a gap in r²SCAN+rVV10 is usually too narrow, so it needn't be nearer the real one than the gap without."], "values": {"r²SCAN_gap_without_the_coupling_eV": 1.23, "r²SCAN_gap_with_the_coupling_eV": 1.0, "valence_top_at": "near k = (0, 0.1, 0.02)", "conduction_bottom_at": "Γ", "valence_spin_splitting_meV": 0, "valence_spin_splitting_coefficient_α_eV_Å": 0, "conduction_spin_splitting_meV": 0, "conduction_spin_splitting_coefficient_α_eV_Å": 0}, "structure": {"cell": {"a": 13.824, "b": 4.107, "c": 10.084, "beta": 121.57}, "sites": [["Cs", "4i", 0.443, 0, 0.6654], ["Pb", "4i", 0.231, 0, 0.1272], ["Se", "2a", 0, 0, 0], ["S", "4i", 0.1912, 0, 0.6684]], "relaxed_in": "r²SCAN+rVV10", "starting_structure": "a calculated one from the Alexandria database"}, "ground_state": {"method": "r²SCAN+rVV10", "program": "dft", "energy_above_hull_meV_per_atom": 25, "magnetic_order": "none"}, "notes_on_the_results": {"notes": ["Without the coupling, neither edge is a threefold level that lies clear of the other bands, so no split-off energy is given."]}, "run_times": {"this_property": ["r²SCAN single point, 2 runs (7 atoms): 10 s (48 k-points) and 19 s (180 k-points) on 4 vCPUs (Intel Xeon).", "r²SCAN single point with band energies, 2 runs (7 atoms, 48 k-points): 11 s (bands at 11 k-points) and 22 s (bands at 89 k-points) on 4 vCPUs (Intel Xeon).", "r²SCAN+SOC single point with band energies (7 atoms, 48 k-points, with a search for the band edges over many further k-points): 15 s on 16 vCPUs (Intel Xeon).", "Together these used 8.1 vCPU-minutes."]}}